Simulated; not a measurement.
{"formula": "Y2V2O7", "space_group": "Fd-3m", "property": "Raman spectrum", "method": {"name": "harmonic modes at Γ, from force constants by displacements in r²SCAN+U", "program": "The DFT code, with our own scripts for the modes and their symmetries", "known_error": "In our tests on 11 magnets with a gap, ten of them with a U, half of 62 measured Raman lines were met within 1.2%, and nine in ten within 3.8%."}, "notes": ["Only a few kinds of bond are examined in naming a mode's motion, so it may also stretch others.", "Scattering by magnons is left out.", "The remaining notes are on the crystal's structure and ground state.", "r²SCAN+U can choose the wrong magnetic order, or give one to a crystal that really has none.", "A U can give moments to a compound with one d electron that really has none, as it does the metal SrVO₃, and VO₂, whose ions really pair."], "caution": "Some of these results are doubtful; see the notes after them.", "values": {"lines_allowed_by_symmetry": 6, "strongest_line_cm-1": null, "strongest_line_percent_of_area": null, "strongest_line_efficiency_1e-9_per_cm_per_sr": null, "total_efficiency_1e-9_per_cm_per_sr": null, "lines": [{"frequency_cm-1": 310, "symmetry": "T2g", "kinetic_energy_and_motion": "O 100%"}, {"frequency_cm-1": 319, "symmetry": "Eg", "kinetic_energy_and_motion": "O 100%"}, {"frequency_cm-1": 446, "symmetry": "T2g", "kinetic_energy_and_motion": "O 100%"}, {"frequency_cm-1": 522, "symmetry": "A1g", "kinetic_energy_and_motion": "O 100%"}, {"frequency_cm-1": 588, "symmetry": "T2g", "kinetic_energy_and_motion": "O 100%"}, {"frequency_cm-1": 744, "symmetry": "T2g", "kinetic_energy_and_motion": "O 100%; stretches V–O"}], "optical_modes_by_where_symmetry_allows_them": {"Raman": "A1g + Eg + 4T2g", "infrared": "7T1u", "neither Raman nor infrared": "3A2u + 3Eu + 2T1g + 4T2u"}}, "structure": {"origin_choice": 2, "cell": {"a": 10.002}, "sites": [["Y", "16c", 0, 0, 0], ["V", "16d", 0.5, 0.5, 0.5], ["O", "8a", 0.125, 0.125, 0.125], ["O", "48f", 0.4201, 0.125, 0.125]], "relaxed_in": "r²SCAN+U (U = 1 eV on V)", "starting_structure": "a calculated one from the Materials Project"}, "ground_state": {"method": "r²SCAN+U", "program": "dft", "energy_above_hull_meV_per_atom": 40, "magnetic_order": "ferromagnetic"}, "notes_on_the_results": {"notes": ["The lines' areas aren't calculated. The DFT code gives a magnet's only in a GGA, and in PBEsol without a U this one has no gap, or almost none.", "Its harmonic spectrum, by frozen waves, has a mode of 190i cm⁻¹ at X, so the crystal may distort at 0 K, and all of this is for the undistorted structure.", "The remaining notes are on the crystal's structure and ground state.", "Learned potentials relaxed some other structures of this formula and put them higher, and DFT didn't calculate them, so one may still be lower."]}, "run_times": {"this_property": ["r²SCAN+U finite-difference Γ-point phonons with their ground state (22 atoms, 6×6×6 k-mesh, spin-polarised): 6.3 min on 16 vCPUs (AMD EPYC).", "PBEsol single point (22 atoms, 4×4×4 k-mesh, spin-polarised): 12 s on 4 vCPUs (AMD EPYC).", "Together these used 1.7 vCPU-hours."]}}